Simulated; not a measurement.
{"formula": "C17H18N2O", "space_group": "P-1", "property": "relaxed structure and formation energy", "method": {"name": "r²SCAN+rVV10", "program": "dft", "known_error": "On molecular and organic crystals with hydrogen in our tests, none with a Hubbard U, it put 14 formation energies 0.1 eV per atom below their measured enthalpies, and made volumes 5% too small, on average. Its competing phases and elements may have used any of our builds. Put on one zero, their energies agreed within 0.13 meV per atom in nine of ten, but about one magnetic run in fifty ended in another state."}, "notes": ["The hull is built from a list of measured and predicted phases of these elements, in the same method. Most of those were relaxed by a learned potential and then loosely by DFT, which in a few left the potential's cell as it was.", "The formation energy leaves out zero-point energy, which matters with so much hydrogen, and in our tests those of compounds rich in N–H bonds lay 0.06 to 0.19 eV per atom below their measured enthalpies.", "The cohesive energy is relative to free atoms, and not to free molecules.", "An organic compound can lie far above the hull and still keep, since its bonds change only over high barriers.", "The groups are judged by their atoms' distances, and leave out bonds to metals.", "A label such as C1 counts that element's sites, in the structure's order.", "The formation energy is relative to graphite, H₂ molecules, O₂ molecules and N₂ molecules.", "Our list of phases has no other structure of this formula, so none was compared.", "In a crystal of molecules, the gap in r²SCAN+rVV10 was typically 35 to 45% narrower than by G₀W₀ in our tests."], "structure": {"cell": {"a": 8.938, "b": 9.042, "c": 9.631, "alpha": 75.06, "beta": 63.33, "gamma": 75.24}, "sites": [["C", "2i", -0.0073, 0.338, 0.1729], ["C", "2i", 0.033, 0.0784, 0.3079], ["C", "2i", 0.0598, 0.8062, 0.762], ["C", "2i", 0.0931, 0.2463, 0.7635], ["C", "2i", 0.1357, 0.3664, 0.1773], ["C", "2i", 0.175, 0.1058, 0.3154], ["C", "2i", 0.2265, 0.2509, 0.2514], ["C", "2i", 0.2336, 0.5156, 0.3716], ["C", "2i", 0.2406, 0.1141, 0.7379], ["C", "2i", 0.245, 0.6457, 0.4152], ["C", "2i", 0.2715, 0.0327, 0.8726], ["C", "2i", 0.3805, 0.4156, 0.2946], ["C", "2i", 0.3946, 0.9042, 0.8726], ["C", "2i", 0.402, 0.6792, 0.3834], ["C", "2i", 0.4129, 0.825, 0.0215], ["C", "2i", 0.4521, 0.419, 0.6951], ["C", "2i", 0.4617, 0.5491, 0.7399], ["H", "2i", -0.0199, 0.2033, 0.7831], ["H", "2i", -0.0083, 0.9667, 0.361], ["H", "2i", 0.0782, 0.5703, 0.882], ["H", "2i", 0.0632, 0.2952, 0.8671], ["H", "2i", 0.1207, 0.3357, 0.6588], ["H", "2i", 0.1109, 0.4901, 0.3981], ["H", "2i", 0.1714, 0.8294, 0.7646], ["H", "2i", 0.1292, 0.7199, 0.4774], ["H", "2i", 0.1777, 0.4781, 0.1246], ["H", "2i", 0.1907, 0.0708, 0.9847], ["H", "2i", 0.2451, 0.0164, 0.3727], ["H", "2i", 0.3101, 0.8741, 0.1209], ["H", "2i", 0.3288, 0.3958, 0.7199], ["H", "2i", 0.3475, 0.6261, 0.7986], ["H", "2i", 0.4113, 0.7786, 0.4208], ["H", "2i", 0.4137, 0.7003, 0.0408], ["H", "2i", 0.4671, 0.162, 0.9817], ["H", "2i", 0.4984, 0.1008, 0.3665], ["O", "2i", 0.3252, 0.0791, 0.6033], ["N", "2i", 0.3719, 0.2797, 0.2552], ["N", "2i", 0.4977, 0.1546, 0.2594]], "relaxed_in": "r²SCAN+rVV10", "before_relaxation": {"source": "a measured one from the Crystallography Open Database", "space_group": "P-1", "cell": {"a": 9.143, "b": 9.216, "c": 9.763, "alpha": 75.89, "beta": 64.83, "gamma": 74.58}, "sites": [["C", "2i", 0.0026, 0.3329, 0.1697], ["C", "2i", 0.0439, 0.0836, 0.3059], ["C", "2i", 0.0466, 0.8061, 0.7657], ["C", "2i", 0.1018, 0.2394, 0.7521], ["C", "2i", 0.1408, 0.3612, 0.1754], ["C", "2i", 0.1809, 0.1109, 0.315], ["C", "2i", 0.2305, 0.2502, 0.2501], ["C", "2i", 0.2376, 0.5087, 0.3732], ["C", "2i", 0.2465, 0.1084, 0.732], ["C", "2i", 0.2477, 0.6374, 0.4157], ["C", "2i", 0.2726, 0.0276, 0.866], ["C", "2i", 0.3802, 0.4125, 0.2948], ["C", "2i", 0.3936, 0.9023, 0.8689], ["C", "2i", 0.3974, 0.6723, 0.3822], ["C", "2i", 0.4082, 0.8227, 0.0168], ["C", "2i", 0.4618, 0.4222, 0.6963], ["C", "2i", 0.469, 0.551, 0.7402], ["H", "2i", 0.0023, 0.2003, 0.7818], ["H", "2i", 0.0119, 0.9884, 0.3491], ["H", "2i", 0.0586, 0.591, 0.8788], ["H", "2i", 0.0903, 0.2933, 0.831], ["H", "2i", 0.12, 0.3086, 0.6564], ["H", "2i", 0.1341, 0.4862, 0.3974], ["H", "2i", 0.1403, 0.8251, 0.7704], ["H", "2i", 0.1506, 0.7018, 0.4681], ["H", "2i", 0.1744, 0.4553, 0.1289], ["H", "2i", 0.2019, 0.0624, 0.9594], ["H", "2i", 0.2404, 0.035, 0.3653], ["H", "2i", 0.3159, 0.8662, 0.1012], ["H", "2i", 0.3588, 0.3987, 0.7205], ["H", "2i", 0.3714, 0.614, 0.7939], ["H", "2i", 0.4035, 0.7592, 0.4124], ["H", "2i", 0.4082, 0.7152, 0.0278], ["H", "2i", 0.49, 0.165, 0.9825], ["H", "2i", 0.497, 0.1072, 0.3527], ["O", "2i", 0.3334, 0.0752, 0.6024], ["N", "2i", 0.3737, 0.2793, 0.2518], ["N", "2i", 0.4973, 0.1539, 0.2593]]}}, "values": {"formation_energy_eV_per_atom": -0.061, "energy_above_hull_meV_per_atom": 187, "cohesive_energy_eV_per_atom": 4.94, "band_gap_eV": 2.79, "gap_is_direct": true, "least_direct_gap_eV": 2.79, "density_g_per_cm3": 1.33, "volume_Å3_per_atom": 8.73, "magnetic_order": "none", "covalent_groups_of_non_metals_per_formula_unit": {"C17H18N2O": 1}, "dimensions_of_bonding": 0, "is_polar": false, "nearest_neighbours_Å": {"H–N": 1.02, "C–H": 1.08, "C–O": 1.25, "C–N": 1.35, "N–N": 1.38}, "neighbours": {"C1, C2, C3, C5, C6, C8, C10, C11, C14, C16 and C17": "1 H at 1.08 to 1.09 Å and 2 C at 1.38 to 1.42 Å (C–C–C 119 to 125°)", "C4 and C15": "3 H at 1.09 Å and 1 C at 1.49 to 1.51 Å", "C7, C12 and C13": "2 C at 1.38 to 1.49 Å and 1 N at 1.35 to 1.41 Å", "C9": "1 O at 1.25 Å and 2 C at 1.42 and 1.51 Å", "H1, H2, H3, H4, H5, H6, H7, H8, H9, H10, H11, H12, H13, H14, H15, H16 and H17": "1 C at 1.08 to 1.09 Å", "H18": "1 N at 1.02 Å, facing 1 O at 2.02 Å (N–H···O 124°)", "O": "1 C at 1.25 Å", "N1": "1 N at 1.38 Å and 2 C at 1.41 Å", "N2": "1 H at 1.02 Å, 1 C at 1.35 Å and 1 N at 1.38 Å (C–N–N 120°)"}, "lowest_mixture_of_other_formulas": [{"formula": "C", "share_of_atoms": 0.382}, {"formula": "CH4", "space_group": "I-43m", "share_of_atoms": 0.329, "formation_energy_eV_per_atom": -0.258, "structure_is_from": "the Materials Project"}, {"formula": "NH3·H2O", "space_group": "Pbca", "share_of_atoms": 0.184, "formation_energy_eV_per_atom": -0.675}, {"formula": "NH3", "space_group": "P2_13", "share_of_atoms": 0.105, "formation_energy_eV_per_atom": -0.365, "structure_is_from": "the Materials Project"}], "energy_above_that_mixture_meV_per_atom": 187}, "measured": ["Measured at 213 K: a = 9.143 Å, b = 9.216 Å, c = 9.763 Å, α = 75.89°, β = 64.83° and γ = 74.58° (Gaona et al., Dalton transactions, 2015; COD 7034179). The relaxed volume is 6.5% smaller. In the measured cell, the relaxed fractional coordinates put every atom but H within 0.13 Å of its measured place, and every H within 0.34 Å. A measured place of H is often rough, above all where it was found with X-rays, which hardly see H and put it too near the atom that it is bonded to."], "notes_on_the_results": {"notes": ["DFT reaches this structure both by itself and after a learned potential has taken the relaxation's first steps. No distortion of lower symmetry was looked for, except any that an order of spins or orbitals brings, so the crystal may be unstable against one.", "Its volume ends 7% smaller than in the measured structure from which it began. The calculation leaves out thermal and zero-point expansion.", "The strongest bonds, judged by their lengths, form separate C₁₇H₁₈ON₂ groups, and the shortest contact between those is H–H at 2.08 Å. Between atoms other than H it is O–N at 2.93 Å.", "No moments survive from a start with parallel spins.", "The band gap is direct, at the zone-boundary point k = (0.5, 0, 0.5). The conduction bands are as low at a point near k = (0.59, 0.28, 0.41), to within 0.01 eV. Here k is in the reciprocal axes of the conventional cell."]}, "run_times": {"relaxation_and_ground_state": ["The learned potential PET-MAD, first guess at the structure, which DFT may not use (76 atoms): 71 s on 4 vCPUs (AMD EPYC).", "r²SCAN+rVV10 single point, 2 runs (76 atoms, 18 k-points, spin-polarised): 14 to 26 s each on 16 vCPUs.", "r²SCAN+rVV10 relaxation, 4 runs (76 atoms): from 20 s (18 k-points, 2 steps) to 61 s (80 k-points, 2 steps) on 16 vCPUs (Intel Xeon), summing to 3.2 min.", "r²SCAN+rVV10 single point with band energies, 3 runs (76 atoms, 18 k-points): from 27 s (bands at 38 k-points) to 69 s (bands at 97 k-points) on 16 vCPUs (Intel Xeon), summing to 2.2 min.", "Together these used 1.7 vCPU-hours."]}}